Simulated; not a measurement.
{"formula": "ZnIn5", "space_group": "C2/m", "property": "orbital make-up of the electronic states", "method": {"name": "r²SCAN, with Löwdin's projections of the states", "program": "our DFT code", "known_error": "In our tests on 61 crystals, our DFT code and VASP agreed within 0.05 eV on a centre and 1 point on a share nine times in ten, but another choice of orbitals often changes a share by 10 to 60% of itself, and typically moves a centre by 0.1 eV, or by 0.3 for an early metal's d and 0.7 for a metal's p."}, "notes": ["Our DFT code projects the states on free atoms' orbitals, made orthogonal by Löwdin's method, and our own script averages over energy, so counts and shares are approximate.", "A shell's centre is the mean energy of the middle 80% of its filled states, over all its element's atoms, and its marks are the means around their 10% and 90% points. Its count includes its share of the bonds, so a formally empty shell has one too.", "In our tests against measurement (in arXiv:1505.05245 and arXiv:2007.11150), r²SCAN put the d states of Zn and Cd 1.6 to 3.2 eV too high.", "Energies are from the Fermi level, and states are counted down to −17 eV. A shell may have gaps between its marks, so its centre is a mean and needn't be a level. Weight in a distant band can pull a mark far out, and the centre too.", "Densities of states are of both spins, and are converged to about 5%, except beside narrow peaks and in dips. Those at the Fermi level are averaged over about 0.1 eV, so beside a steep edge they take in its tail.", "The rest of the states lies in shells that aren't named, such as most elements' outer s, or in no orbital, as between the atoms. Most metals' empty p shells aren't projected on, so their neighbours' counts and shares take in part of that weight.", "These states are calculated without spin–orbit coupling, which would split In 5p."], "values": {"filled_shells": {"Zn 3d": {"electrons_per_atom": 10.0, "centre_eV": -7.54, "lower_mark_eV": -7.7, "upper_mark_eV": -7.4}, "In 5s": {"electrons_per_atom": 1.3, "centre_eV": -4.63, "lower_mark_eV": -8.6, "upper_mark_eV": -1.0}, "In 5p": {"electrons_per_atom": 1.9, "centre_eV": -3.66, "lower_mark_eV": -7.9, "upper_mark_eV": -0.6}}, "states_at_the_fermi_level_per_eV_per_atom": 0.42, "mean_states_per_eV_per_atom_in_ranges_from_the_fermi_level": {"−1.5 to 0 eV": 0.41, "−0.3 to 0 eV": 0.43, "0 to 0.3 eV": 0.42, "0 to 1.5 eV": 0.43}, "shares_at_the_fermi_level_percent": {"In 5p": 63, "In 5s": 26, "the rest": 11}, "states_at_the_fermi_level_per_eV_per_atom_of_its_element": {"Zn 3d": 0.006, "In 5s": 0.13, "In 5p": 0.32}}, "structure": {"cell": {"a": 13.317, "b": 3.23, "c": 7.043, "beta": 104.21}, "sites": [["Zn", "2a", 0, 0, 0], ["In", "2c", 0, 0, 0.5], ["In", "4i", 0.3322, 0, 0.6818], ["In", "4i", 0.3485, 0, 0.1468]], "relaxed_in": "r²SCAN", "starting_structure": "a calculated one from the Alexandria database"}, "ground_state": {"method": "r²SCAN", "program": "our DFT code", "energy_above_hull_meV_per_atom": 78, "magnetic_order": "none"}, "notes_on_the_results": {"notes": ["Within 1.5 eV of the Fermi level the density of states, per eV and atom and averaged over about 0.1 eV, is highest (0.48) at +1.25 eV. Within 1.5 eV of the Fermi level it is lowest (0.37) at the lower end of that range."]}, "run_times": {"this_property": ["Our DFT code, r²SCAN single point with density of states (6 atoms, 605 k-points, 4,410-point k-mesh for the density of states): 28 s on 16 vCPUs (AMD EPYC)."]}}